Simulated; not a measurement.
{"formula": "Ba2YSbO6", "space_group": "Fm-3m", "property": "Mössbauer parameters", "of": {"nucleus": "121Sb"}, "method": {"name": "r²SCAN", "program": "dft", "known_error": "In our tests its isomer shifts missed 16 measured ones by 0.5 mm/s on average, and its quadrupole couplings missed 83 measured ones of various elements, three of them Sb's, by 10% in the median."}, "notes": ["The parameters are for atoms at rest.", "The isomer shift is against InSb, from the density at the nucleus by a straight line that is fitted to measured shifts. In our tests that line put InSb itself at +0.47 mm/s, and not at zero. How well it ranks similar crystals hasn't been tested.", "The values leave out spin–orbit coupling.", "The remaining notes are on the crystal's structure and ground state.", "The gap in r²SCAN is typically 20 to 30% too narrow, by our tests."], "values": {"sites": {"Sb": {"isomer_shift_mm_per_s": 8.43, "quadrupole_coupling_mm_per_s": 0}}}, "structure": {"cell": {"a": 8.434}, "sites": [["Ba", "8c", 0.25, 0.25, 0.25], ["Y", "4a", 0, 0, 0], ["Sb", "4b", 0.5, 0.5, 0.5], ["O", "24e", 0.2639, 0, 0]], "relaxed_in": "r²SCAN", "starting_structure": "a calculated one from the Materials Project"}, "ground_state": {"method": "r²SCAN", "program": "dft", "energy_above_hull_meV_per_atom": 0, "magnetic_order": "none"}, "notes_on_the_results": {"notes": ["By Löwdin's projections, Sb's valence shell holds 0.94 s and 1.80 p electrons. These counts move charge from anions to cations, so they compare only between sites with like neighbours, and to about 0.03 electron. In a few test crystals an s electron was worth about −19 mm/s of shift, and a p electron +1."]}, "run_times": {"this_property": ["r²SCAN single point with electric field gradients (10 atoms, 7×7×7 k-mesh): 3 s on 4 vCPUs (AMD EPYC).", "r²SCAN single point (10 atoms, 7×7×7 k-mesh): 4 s on 4 vCPUs (AMD EPYC).", "Together these used 28 vCPU-seconds."]}}